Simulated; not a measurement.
{"formula": "V2FePt2", "space_group": "C2/m", "property": "plasma frequency and Fermi velocity", "method": {"name": "r²SCAN", "program": "The DFT code and BoltzTraP2 26.3.1", "known_error": "In our tests on 28 metals, its plasma frequencies missed the measured ones by 13% in the median and were mostly too high, most of all in the magnets Fe and FeSn, at 1.7 and 2.6 times the measured."}, "notes": ["BoltzTraP2 interpolated the bands from 2295 irreducible k-points. The sums over the Fermi surface are at 300 K, without spin–orbit coupling. The plasma frequency is Drude's, unscreened. All electrons are taken to have one mean free path λ, which isn't calculated. Correlations that make electrons heavier are left out.", "These are the figures of the magnetic order that is given, and can change much with that order.", "The remaining notes are on the crystal's structure and ground state.", "r²SCAN puts the magnetic metals Cr, Fe and Co too low in energy beside many of their compounds, so one that has been made can seem unstable, most of all where that element is among its competing phases.", "r²SCAN can give a metal moments that are too large, or that the real one lacks, and can choose the wrong order."], "structure": {"cell": {"a": 8.454, "b": 3.831, "c": 5.964, "beta": 133.24}, "sites": [["V", "4i", 0.413, 0, 0.2122], ["Fe", "2a", 0, 0, 0], ["Pt", "4i", 0.2081, 0, 0.622]], "relaxed_in": "r²SCAN", "starting_structure": "a calculated one from the Alexandria database"}, "values": {"plasma_frequency_eV": 3.71, "rms_fermi_velocity_1e5_m_per_s": 2.89, "resistivity_times_mean_free_path_1e-16_ohm_m2": 11.6, "lowest_plasma_frequency_eV": 3.43, "highest_plasma_frequency_eV": 4.05, "resistivity_times_mean_free_path_along_best_axis_1e-16_ohm_m2": 10.0, "resistivity_times_mean_free_path_along_worst_axis_1e-16_ohm_m2": 14.5, "spin_polarisation_of_current_percent": 8}, "ground_state": {"method": "r²SCAN", "program": "dft", "energy_above_hull_meV_per_atom": 129, "magnetic_order": "ferrimagnetic"}, "notes_on_the_results": {"notes": ["The plasma frequency is 4.05 eV along b, 3.61 at 6° from a and 3.43 at 6° from the normal to the ab plane, with a root mean square of 3.71.", "The resistivity times λ is 10.0 × 10⁻¹⁶ Ω m² along b, 11.2 at 2° from a and 14.5 at 2° from the normal to the ab plane, with a harmonic mean of 11.6.", "The mean plasma frequency is 2.72 eV for the majority spin and 2.51 eV for the minority spin, which add in squares. In these sums the two spins have 0.60 and 0.28 states per eV and atom, with root-mean-square velocities of 2.58 and 3.45 × 10⁵ m/s. With one relaxation time, the current's spin polarisation is 8%, in favour of the majority spin."]}, "run_times": {"this_property": ["r²SCAN single point with band energies, 7 runs (5 atoms, 1,536 k-points, spin-polarised): from 16 s to 42 s (both of those: bands at 765 k-points) on 16 vCPUs, summing to 2.7 min.", "BoltzTraP2, band interpolation and Boltzmann transport, 3 runs (5 atoms, 10 bands): from 7 s (296 irreducible k-points) to 32 s (2,295 irreducible k-points) on 4 vCPUs (AMD EPYC), summing to 47 s.", "Together these used 47 vCPU-minutes."]}}